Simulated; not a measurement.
{"formula": "ScMnRh2", "space_group": "P4/mmm", "property": "orbital make-up of the electronic states", "method": {"name": "r²SCAN, with Löwdin's projections of the states", "program": "our DFT code", "known_error": "In our tests on 61 crystals, our DFT code and VASP agreed within 0.05 eV on a centre and 1 point on a share nine times in ten, but another choice of orbitals often changes a share by 10 to 60% of itself, and typically moves a centre by 0.1 eV, or by 0.3 for an early metal's d and 0.7 for a metal's p."}, "notes": ["Our DFT code projects the states on free atoms' orbitals, made orthogonal by Löwdin's method, and our own script averages over energy, so counts and shares are approximate.", "A shell's centre is the mean energy of the middle 80% of its filled states, over all its element's atoms, and its marks are the means around their 10% and 90% points. Its count includes its share of the bonds, so a formally empty shell has one too.", "Energies are from the Fermi level, and states are counted down to −12 eV, or −17 for Sc 3d. A shell may have gaps between its marks, so its centre is a mean and needn't be a level. Weight in a distant band can pull a mark far out, and the centre too.", "Densities of states are of both spins, and are converged to about 5%, except beside narrow peaks and in dips. Those at the Fermi level are averaged over about 0.1 eV, so beside a steep edge they take in its tail.", "The rest of the states lies in shells that aren't named, such as most elements' outer s, or in no orbital, as between the atoms. Most metals' empty p shells aren't projected on, so their neighbours' counts and shares take in part of that weight.", "The d shell of Sc is wide enough to take in part of the neighbours' states, so its weight in the filled states and at the Fermi level can be too high.", "The remaining notes are on the crystal's structure and ground state.", "A non-collinear magnetic order, of which none was calculated, may be lower.", "r²SCAN can give a metal moments that are too large, or that the real one lacks, and can choose the wrong order."], "caution": "The crystal's structure or ground state is in some doubt; see the notes after the results.", "structure": {"cell": {"a": 3.147, "c": 6.172}, "sites": [["Sc", "1a", 0, 0, 0], ["Mn", "1b", 0, 0, 0.5], ["Rh", "2h", 0.5, 0.5, 0.2583]], "relaxed_in": "r²SCAN", "starting_structure": "a calculated one from the Alexandria database"}, "values": {"filled_shells": {"Sc 3d": {"electrons_per_atom": 1.8, "centre_eV": -2.35, "lower_mark_eV": -4.0, "upper_mark_eV": -0.5}, "Mn 3d": {"electrons_per_atom": 5.5, "centre_eV": -2.6, "lower_mark_eV": -4.3, "upper_mark_eV": -0.8}, "Rh 4d": {"electrons_per_atom": 8.5, "centre_eV": -2.38, "lower_mark_eV": -4.0, "upper_mark_eV": -0.9}}, "states_at_the_fermi_level_per_eV_per_atom": 0.36, "mean_states_per_eV_per_atom_in_ranges_from_the_fermi_level": {"−1.5 to 0 eV": 1.11, "−0.3 to 0 eV": 0.49, "0 to 0.3 eV": 0.3, "0 to 1.5 eV": 0.35}, "shares_at_the_fermi_level_percent": {"Rh 4d": 28, "Sc 3d": 20, "Mn 3d": 17, "the rest": 36}, "states_at_the_fermi_level_per_eV_per_atom_of_its_element": {"Sc 3d": 0.28, "Mn 3d": 0.25, "Rh 4d": 0.2}}, "ground_state": {"method": "r²SCAN", "program": "our DFT code", "energy_above_hull_meV_per_atom": 43, "magnetic_order": "ferromagnetic", "kind_of_order_is_decided_in_this_method": false}, "notes_on_the_results": {"notes": ["Within 1.5 eV of the Fermi level the density of states, per eV and atom and averaged over about 0.1 eV, is highest (1.87) at the lower end of that range. Within 1.5 eV of the Fermi level it is lowest (0.21) at +0.50 eV.", "The remaining notes are on the crystal's structure and ground state.", "The crystal lies 43 meV per atom above another structure of this formula, one from OQMD in space group P4/mmm too but with its atoms arranged differently.", "The magnetic order is undecided, since the lowest states are too close to rank with confidence."]}, "run_times": {"this_property": ["Our DFT code, r²SCAN single point with density of states (4 atoms, 726 k-points, 4,851-point k-mesh for the density of states, spin-polarised): 58 s on 4 vCPUs (Intel Xeon)."]}}